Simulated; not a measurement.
{"title": "Oxidant's insertion, on α-cristobalite SiO₂(101) with 4.9 single silanols per nm²: first Ti(C₅Me₅)(OMe)₃ binds at O–H and loses OMe as MeOH; and in this step O₃ adds across a C–C bond of the grafted group's C₅Me₅", "sort": "oxidant's insertion", "process": "Steps of this sort occur in a co-reactant's half-cycle of atomic layer deposition. These molecules and this surface are one of many combinations that were calculated for comparison, and need not be a working process.", "equation": "O–Ti(C₅Me₅)(OMe)₂* + O₃ → O–Ti(OMe)₂(C₅Me₅O₃)*", "notation": "A star marks what is bound to the surface. The atoms before a grafted atom count the surface's hydrogens that its ligands have taken, and it may be bonded to more. C₅Me₅ is pentamethylcyclopentadienyl and OMe is methoxo.", "surface": "α-cristobalite SiO₂(101) with 4.9 single silanols per nm², carrying the product of O–H* + Ti(C₅Me₅)(OMe)₃ → O–Ti(C₅Me₅)(OMe)₂* + MeOH. Its Ti atom is bonded to one O of the face's own", "molecules": ["Ti(C₅Me₅)(OMe)₃, trimethoxo(pentamethylcyclopentadienyl)titanium", "O₃, ozone"], "method": {"slab": "The slab was cut from the bulk crystal, with two sheets of tetrahedra. Its lowest layers are held at the bulk's places, and their cut bonds are capped with H. Its top was annealed with the learned potential PET-MAD-S 1.6, and r²SCAN+rVV10 then chose among several forms. The cell has r²SCAN+rVV10's own lattice constants. For this record DFT relaxed all but the 40 held atoms of the slab's 147 (TiSi₃₂C₁₂H₃₆O₆₆), in a periodic cell of 12.86 by 12.86 Å at 99° (1.63 nm²) that is 27.5 Å high.", "dft": "Plane-wave PAW DFT in our DFT code, with a cutoff of 540 eV (around which the plane waves fade out), the Γ point alone, Gaussian smearing of 0.01 eV and a dipole correction. Each gas is one molecule in a box, at the same cutoff. Structures were converged on r²SCAN+rVV10's own forces, to 0.03 eV/Å unless a doubt says otherwise, by our optimiser, in which a learned potential only chooses the next point. Each energy is then a single point with a search for lower electronic states, magnetic ones included. The values in HSE06-D3(BJ), rev-vdW-DF2 and RPBE are such single points on r²SCAN+rVV10's structures, and not those methods' own minima or saddles. RPBE has no dispersion term, so can put a state that dispersion binds, as it does a large adsorbed molecule, far too high.", "search": "Paths were searched with the potential PET-MAD (PET-MAD-S 1.6, learned from r²SCAN without spin), with D3(BJ) added. From 5 choices of reacting atoms it relaxed 213 poses with the bonds half made, tried to climb from 25 of them to saddles, and drove the bonds from 20 other starts, and found 20 paths, repeats included. A second learned potential made 141 further searches for saddles and relaxed 200 poses of the adsorbed gas. The path that is given began as the second potential's proposal. 10 of the lowest paths were then tried in DFT. The record gives one that runs downhill from the gas if there is one, and otherwise the lowest, preferring those without side reactions. Each saddle has a negative curvature in DFT, and was followed down on both sides. A lower path, or another reaction altogether, may exist. Any barrier between the gas and the path's start wasn't searched for in DFT.", "clusters": "A value “on a cluster” is the slab's in HSE06-D3(BJ), plus the named method's less HSE06-D3(BJ)'s on C7H12O6Ti, which is cut from each structure around the reacting atoms, with H on its 6 cut bonds. A gas is its own cluster. Those runs are our DFT code's, all-electron and scalar-relativistic, with the functionals in x2c-TZVPPall with added diffuse functions, and with no counterpoise correction. Whatever the cluster leaves out, such as most of a molecule's binding by dispersion, stays the hybrid's.", "zero_point_terms": "They are harmonic, from the vibrations of 16 atoms at and around the reacting bonds, with all the others held. Each is for r²SCAN+rVV10's own states, and needn't suit a method whose value is between others."}, "known_errors": ["This sort of step hasn't been checked against measurements. Where 17 of our saddles' energies from the gas were set against experiments, mostly for small molecules on silicon and metals, r²SCAN+rVV10 was off by 0.38 eV on average (70% of their mean size), and too low in 16. On the same structures the error was 0.30 eV (55%) in rev-vdW-DF2, 0.28 eV (51%) in RPBE.", "In 97 random steps of this kind, searched with one potential, a second search with twice the tries found a path more than 0.1 eV lower, or one with no barrier, in 16, where barriers averaged 0.9 eV. Three slower ones hadn't ended, and neither search can find a mechanism that wasn't among its routes.", "On our structures, mostly of non-metals, VASP's single points repeated 133 of r²SCAN+rVV10's barriers to 0.008 eV on average (1% of their mean size), and 159 reaction energies to 0.012 eV (1%). A finer k-mesh moved such values by under 0.01 eV on average (under 1%), and by 0.17 eV at most.", "Energies are electronic ones, extrapolated to no smearing, with no zero-point, thermal or entropy terms and no spin–orbit coupling. They hold for this slab and coverage, and the slab's size wasn't varied for this case."], "doubts": ["Ozone is partly a diradical, which one determinant describes poorly, so its barriers are less sure than the others'."], "reacting_bonds": {"site_and_mechanism": "across two of the ring's carbons", "bonds_to_form": ["C117–O148", "C119–O150"], "bonds_free_to_break_or_stay": ["Ti112–C117", "Ti112–C119"]}, "outcome": "Two saddles were found on the path.", "values": [{"quantity": "barrier", "definition": "The energy of saddle 1 less that of the path's start. It's the path's largest rise from a minimum to a later saddle. In HSE06-D3(BJ) and RPBE, another of the path's saddles or minima gives a larger value, which is the one given.", "eV": {"r²SCAN+rVV10": 0.34, "HSE06-D3(BJ)": 0.42, "rev-vdW-DF2": 0.4, "RPBE": 0.67, "ωB97M-V on a cluster": null}, "agreement": "The slab's 3 methods with dispersion span 0.08 eV, or 24% of r²SCAN+rVV10's value.", "zero_point_term_to_add_eV": {"r²SCAN+rVV10": -0.04}}, {"quantity": "saddle's energy from the gas", "definition": "The energy of saddle 1 less that of the reactants apart. It's negative where the saddle lies below the gas's level. In HSE06-D3(BJ) and RPBE, another of the path's saddles or minima gives a larger value, which is the one given.", "eV": {"r²SCAN+rVV10": -0.09, "HSE06-D3(BJ)": 0.29, "rev-vdW-DF2": -0.02, "RPBE": 0.68, "ωB97M-V on a cluster": null}, "agreement": "The slab's 3 methods with dispersion disagree on the sign, and span 0.38 eV. RPBE, without dispersion, has the opposite sign to r²SCAN+rVV10.", "zero_point_term_to_add_eV": {"r²SCAN+rVV10": 0.01}}, {"quantity": "reverse barrier", "definition": "The energy of saddle 1 less that of the path's end. It's the largest such rise on the way back from the path's end. In HSE06-D3(BJ) and RPBE, another of the path's saddles or minima gives a larger value, which is the one given.", "eV": {"r²SCAN+rVV10": 0.88, "HSE06-D3(BJ)": 1.18, "rev-vdW-DF2": 0.71, "RPBE": 0.61, "ωB97M-V on a cluster": null}, "agreement": "The slab's 3 methods with dispersion span 0.47 eV, or 53% of r²SCAN+rVV10's value.", "zero_point_term_to_add_eV": {"r²SCAN+rVV10": -0.12}}, {"quantity": "adsorption energy", "definition": "The energy of the path's start less that of the reactants apart. It's negative where the gas binds, before it reacts. Only places near the reacting sites were searched.", "eV": {"r²SCAN+rVV10": -0.44, "HSE06-D3(BJ)": -0.13, "rev-vdW-DF2": -0.42, "RPBE": 0.01, "ωB97M-V on a cluster": null}, "agreement": "The slab's 3 methods with dispersion agree on the sign, and span 0.31 eV, or 70% of r²SCAN+rVV10's value.", "zero_point_term_to_add_eV": {"r²SCAN+rVV10": 0.05}}, {"quantity": "reaction energy", "definition": "The energy of the path's end less that of the reactants apart. It's negative where the step releases energy. The product is the minimum in which this path ends, and may not be the lowest.", "eV": {"r²SCAN+rVV10": -0.97, "HSE06-D3(BJ)": -0.88, "rev-vdW-DF2": -0.74, "RPBE": 0.07, "ωB97M-V on a cluster": null}, "agreement": "The slab's 3 methods with dispersion agree on the sign, and span 0.23 eV, or 24% of r²SCAN+rVV10's value. RPBE, without dispersion, has the opposite sign to r²SCAN+rVV10.", "zero_point_term_to_add_eV": {"r²SCAN+rVV10": 0.13}}], "rate_constants": {"about": "log₁₀ of rates in s⁻¹ over one saddle at one site, by harmonic transition-state theory. Each takes its method's energies, and r²SCAN+rVV10's quantum vibrations of the atoms that the zero-point terms cover, with those under 50 cm⁻¹ raised to that. The spread is that of the methods with dispersion. It isn't the whole error, since tunnelling, other paths, anharmonic motion and the other atoms' entropy are left out. None is given where a barrier is too low for the theory, or from a molecule that the method binds by under 3kT. They haven't been checked against measurements, and aren't rates of growth or etching.", "tables": [{"of": "From the gas over saddle 1. It's for a free site and an ideal gas at 1 Torr, and holds while adsorbed molecules mostly desorb again. None is given where they would mostly fill the site. In RPBE another saddle or minimum gives a larger rise, so there the step is probably slower.", "rates": [{"celsius": 100, "log10_per_second": {"r²SCAN+rVV10": 2.2, "HSE06-D3(BJ)": -2.7, "rev-vdW-DF2": 1.2, "RPBE": -7.3}, "spread_in_decades": 4.9}, {"celsius": 200, "log10_per_second": {"r²SCAN+rVV10": 2.1, "HSE06-D3(BJ)": -1.8, "rev-vdW-DF2": 1.3, "RPBE": -5.4}, "spread_in_decades": 3.9}, {"celsius": 300, "log10_per_second": {"r²SCAN+rVV10": 2.0, "HSE06-D3(BJ)": -1.2, "rev-vdW-DF2": 1.4, "RPBE": -4.2}, "spread_in_decades": 3.2}, {"celsius": 400, "log10_per_second": {"r²SCAN+rVV10": 2.0, "HSE06-D3(BJ)": -0.7, "rev-vdW-DF2": 1.5, "RPBE": -3.3}, "spread_in_decades": 2.7}]}, {"of": "From the path's start over saddle 1. The molecule can desorb instead, so this doesn't rank gases by how readily they react. In RPBE another saddle or minimum gives a larger rise, so there the step is probably slower.", "rates": [{"celsius": 100, "log10_per_second": {"r²SCAN+rVV10": 7.7, "HSE06-D3(BJ)": null, "rev-vdW-DF2": 7.0, "RPBE": null}}, {"celsius": 200, "log10_per_second": {"r²SCAN+rVV10": 8.6, "HSE06-D3(BJ)": null, "rev-vdW-DF2": 8.0, "RPBE": null}}, {"celsius": 300, "log10_per_second": {"r²SCAN+rVV10": 9.2, "HSE06-D3(BJ)": null, "rev-vdW-DF2": 8.7, "RPBE": null}}, {"celsius": 400, "log10_per_second": {"r²SCAN+rVV10": 9.6, "HSE06-D3(BJ)": null, "rev-vdW-DF2": 9.2, "RPBE": null}}]}, {"of": "Backwards from the path's end over saddle 1. In RPBE another saddle or minimum gives a larger rise, so there the step is probably slower.", "rates": [{"celsius": 100, "log10_per_second": {"r²SCAN+rVV10": 3.8, "HSE06-D3(BJ)": 0.0, "rev-vdW-DF2": 6.0, "RPBE": 8.4}, "spread_in_decades": 6.0}, {"celsius": 200, "log10_per_second": {"r²SCAN+rVV10": 6.2, "HSE06-D3(BJ)": 3.2, "rev-vdW-DF2": 7.9, "RPBE": 9.8}, "spread_in_decades": 4.7}, {"celsius": 300, "log10_per_second": {"r²SCAN+rVV10": 7.7, "HSE06-D3(BJ)": 5.3, "rev-vdW-DF2": 9.2, "RPBE": 10.7}, "spread_in_decades": 3.9}, {"celsius": 400, "log10_per_second": {"r²SCAN+rVV10": 8.8, "HSE06-D3(BJ)": 6.8, "rev-vdW-DF2": 10.1, "RPBE": 11.4}, "spread_in_decades": 3.3}]}]}, "notes": ["A separate search over sites and conformers found no product of this equation alone that lies more than 0.05 eV below this path's.", "In HSE06-D3(BJ) the atoms' moments differ much from r²SCAN+rVV10's in the path's start.", "In rev-vdW-DF2 the atoms' moments differ much from r²SCAN+rVV10's in saddle 1.", "ωB97M-V on a cluster gave no energy for the arriving gas, the path's start, saddle 1 and saddle 2. A closed shell or a doublet on the cluster can't stand for the slab's spin."], "states": {"about": "All of these are r²SCAN+rVV10's, unless a key names another method. An atom's number is its place in the cell, and a bonded neighbour is any atom within about 1.3 times the sum of the covalent radii, which at a saddle can be a mere contact. Energies count from the surface before the step, with any arriving gas far away. An imaginary wavenumber is from DFT's curvature along a direction that the optimiser's model gave, so its size is a lower limit. Atoms' moments are Hirshfeld's. A slab's gap and edges are those of the whole thin slab at its k-points, surface states and underside included, so they aren't the material's own. Where a molecule has no bound empty level, its LUMO is a state of its box. The dipole is the whole cell's, and is positive where its positive end is on top.", "in_order": [{"state": "the surface before the step", "is": "a minimum", "lengths_Å": {"Ti112–C117": 2.37, "Ti112–C119": 2.35}, "bonded_neighbours_Å": {"Ti112": "O144 1.82, O98 1.85, O139 1.86, C119 2.35, C121 2.36, C117 2.37, C114 2.38, C115 2.39", "C117": "C115 1.42, C119 1.42, C118 1.49, Ti112 2.37", "C119": "C117 1.42, C121 1.42, C120 1.49, Ti112 2.35"}, "bader_charges_e": {"Ti112": 2.14, "C117": -0.13, "C119": -0.15}, "gap_eV": {"r²SCAN+rVV10": 3.39, "HSE06-D3(BJ)": 4.42}, "band_edges_from_the_vacuum_eV": {"r²SCAN+rVV10": {"highest_filled": -5.4, "lowest_empty": -2.02}, "HSE06-D3(BJ)": {"highest_filled": -5.92, "lowest_empty": -1.49}}, "dipole_e_Å": 0.81}, {"state": "the arriving gas", "is": "a molecule of O₃", "bonded_neighbours_Å": {"O148": "O149 1.27", "O150": "O149 1.27"}, "bader_charges_e": {"O148": -0.1, "O150": -0.1}, "moments_muB": {"molecule": 0.0, "O148": 0.34, "O150": -0.34}, "homo_lumo_gap_eV": {"r²SCAN+rVV10": 2.37, "HSE06-D3(BJ)": 4.42}}, {"state": "the path's start", "is": "a minimum", "energy_eV": -0.44, "lengths_Å": {"C117–O148": 3.16, "C119–O150": 2.49, "Ti112–C117": 2.41, "Ti112–C119": 2.41}, "bonded_neighbours_Å": {"Ti112": "O144 1.80, O98 1.84, O139 1.85, C121 2.36, C114 2.39, C115 2.41, C119 2.41, C117 2.41", "C117": "C115 1.41, C119 1.43, C118 1.49, Ti112 2.41", "C119": "C121 1.43, C117 1.43, C120 1.48, Ti112 2.41", "O148": "O149 1.28", "O150": "O149 1.28"}, "bader_charges_e": {"Ti112": 2.14, "C117": -0.12, "C119": -0.11, "O148": -0.23, "O150": -0.2, "sum over the atoms from the gas": -0.26}, "gap_eV": {"r²SCAN+rVV10": 1.19, "HSE06-D3(BJ)": 2.0}, "dipole_e_Å": 0.52}, {"state": "saddle 1", "is": "a saddle", "energy_eV": -0.09, "lengths_Å": {"C117–O148": 2.77, "C119–O150": 1.7, "Ti112–C117": 2.52, "Ti112–C119": 2.66}, "angles_deg": {"Ti112–C117–O148": 146, "Ti112–C119–O150": 157}, "imaginary_wavenumber_per_cm": 359, "bonded_neighbours_Å": {"Ti112": "O144 1.81, O98 1.84, O139 1.85, C121 2.32, C114 2.37, C115 2.43, C117 2.52, C119 2.66", "C117": "C115 1.40, C119 1.48, C118 1.48, Ti112 2.52", "C119": "C117 1.48, C121 1.48, C120 1.50, O150 1.70, Ti112 2.66", "O148": "O149 1.29", "O150": "O149 1.41, C119 1.70"}, "bader_charges_e": {"Ti112": 2.12, "C117": -0.1, "C119": 0.15, "O148": -0.24, "O150": -0.36, "sum over the atoms from the gas": -0.54}, "moments_muB": {"cell": 0.0, "O148": 0.42, "O149": 0.23, "Ti112": -0.19, "O150": -0.12}, "gap_eV": {"r²SCAN+rVV10": 1.01, "HSE06-D3(BJ)": 1.72}, "dipole_e_Å": 0.43}, {"state": "intermediate 1", "is": "a minimum", "energy_eV": -0.15, "lengths_Å": {"C117–O148": 2.81, "C119–O150": 1.48, "Ti112–C117": 2.57, "Ti112–C119": 2.77}}, {"state": "saddle 2", "is": "a saddle", "energy_eV": -0.11, "lengths_Å": {"C117–O148": 2.36, "C119–O150": 1.5, "Ti112–C117": 2.75, "Ti112–C119": 2.83}, "angles_deg": {"Ti112–C117–O148": 146, "Ti112–C119–O150": 157}, "imaginary_wavenumber_per_cm": 183, "bonded_neighbours_Å": {"Ti112": "O144 1.81, O98 1.84, O139 1.84, C121 2.26, C114 2.36, C115 2.47", "C117": "C115 1.40, C118 1.48, C119 1.52", "C119": "O150 1.50, C120 1.51, C117 1.52, C121 1.52", "O148": "O149 1.28", "O150": "O149 1.49, C119 1.50"}, "bader_charges_e": {"Ti112": 2.12, "C117": -0.04, "C119": 0.36, "O148": -0.24, "O150": -0.49, "sum over the atoms from the gas": -0.71}, "moments_muB": {"cell": 0.0, "O148": 0.35, "O149": 0.2, "Ti112": -0.19, "C117": -0.11}, "gap_eV": {"r²SCAN+rVV10": 1.07, "HSE06-D3(BJ)": 1.77}, "dipole_e_Å": 0.39}, {"state": "the path's end", "is": "a minimum", "energy_eV": -0.97, "lengths_Å": {"C117–O148": 1.46, "C119–O150": 1.46, "Ti112–C117": 3.21, "Ti112–C119": 3.04}, "bonded_neighbours_Å": {"Ti112": "O98 1.82, O139 1.83, O144 1.83, C121 2.18, C114 2.36, C115 2.65", "C117": "O148 1.46, C118 1.51, C115 1.52, C119 1.58", "C119": "O150 1.46, C120 1.51, C121 1.53, C117 1.58", "O148": "O149 1.43, C117 1.46", "O150": "O149 1.43, C119 1.46"}, "bader_charges_e": {"Ti112": 2.12, "C117": 0.42, "C119": 0.42, "O148": -0.5, "O150": -0.5, "sum over the atoms from the gas": -1.06}, "gap_eV": {"r²SCAN+rVV10": 2.36, "HSE06-D3(BJ)": 3.33}, "dipole_e_Å": 0.36}]}, "structures": {"about": "Positions in Å of the reacting groups and the atoms that hold them, with the vacuum along +z. The slab is periodic in its plane, so two bonded atoms may be printed a cell apart. The minima and saddles are r²SCAN+rVV10's.", "the path's start": "Ti112 1.71 11.23 15.68; C115 0.89 9.58 17.23; C117 -0.14 9.80 16.29; C118 -0.76 8.80 15.38; C119 -0.58 11.16 16.44; C120 -1.66 11.80 15.65; C121 0.23 11.78 17.43; O148 -1.53 8.30 18.69; O149 -1.42 9.54 19.01; O150 -2.05 10.38 18.29", "saddle 1": "Ti112 1.75 11.25 15.68; C115 0.85 9.54 17.15; C117 -0.21 9.78 16.28; C118 -0.86 8.82 15.35; C119 -0.75 11.12 16.58; C120 -1.56 11.90 15.58; C121 0.29 11.77 17.41; O148 -1.75 8.70 18.31; O149 -1.63 9.92 18.69; O150 -2.00 10.84 17.69", "saddle 2": "Ti112 1.77 11.28 15.68; C115 0.82 9.45 17.04; C117 -0.36 9.68 16.32; C118 -0.99 8.79 15.32; C119 -0.88 11.06 16.66; C120 -1.57 11.86 15.57; C121 0.32 11.70 17.36; O148 -1.68 8.77 18.05; O149 -1.62 9.91 18.65; O150 -1.97 10.98 17.68", "the path's end": "Ti112 1.77 11.37 15.64; C115 0.76 9.49 17.22; C117 -0.64 9.52 16.66; C118 -0.93 8.72 15.41; C119 -1.05 11.04 16.71; C120 -1.81 11.63 15.55; C121 0.23 11.75 17.14; O148 -1.50 8.93 17.68; O149 -1.63 9.98 18.64; O150 -2.02 11.07 17.80"}, "run_times": ["search for the lowest product with the learned potential PET-MAD and D3(BJ), 2 runs (150 to 153 atoms): 703 to 1,391 s each on 16 vCPUs (AMD EPYC).", "first guesses at the step's saddles with the learned potential PET-MAD and D3(BJ), 2 runs (150 to 153 atoms): 506 to 700 s each on 16 vCPUs (AMD EPYC).", "relaxations with a learned potential, and not DFT, 3 runs (147 to 150 atoms): 22 to 73 s each on one shared H100.", "checks of the proposed structures with the learned potential PET-MAD and D3(BJ), 3 runs (150 to 153 atoms): 35 to 455 s each on 8 vCPUs (AMD EPYC, Intel Xeon).", "r²SCAN+rVV10 relaxation in our DFT code, with the learned potential PET-MAD choosing the steps, 15 runs (112 to 150 atoms): 40 to 1,144 s each on 16 vCPUs (AMD EPYC, Intel Xeon).", "r²SCAN+rVV10 single point in our DFT code, with a search for lower electronic states, 20 runs (112 to 150 atoms): 43 to 437 s each on 16 vCPUs (AMD EPYC, AMD EPYC 9755, Intel Xeon, Intel Xeon 6975P-C).", "r²SCAN+rVV10 relaxation of a molecule in our DFT code, with the learned potential PET-MAD choosing the steps (41 atoms): 80 s on 16 vCPUs (AMD EPYC).", "r²SCAN+rVV10 single point of a molecule in our DFT code, with a search for lower electronic states (41 atoms): 63 s on 16 vCPUs (AMD EPYC).", "search for the step's paths with the learned potential PET-MAD and D3(BJ) (150 atoms): 6,523 s on 16 vCPUs (AMD EPYC).", "searches for saddles and their ends with a learned potential, and not DFT, 3 runs (150 atoms): 10 to 71 s each on one shared H100.", "turning groups about their bonds, with no energies: 3 s on 4 vCPUs (Intel Xeon).", "r²SCAN+rVV10 relaxation of a molecule in our DFT code, with the learned potential PET-MAD choosing the steps, 2 runs (3 atoms): 18 to 55 s each on 8 vCPUs (AMD EPYC).", "r²SCAN+rVV10 single point of a molecule in our DFT code, with a search for lower electronic states, 2 runs (3 atoms): 31 to 55 s each on 8 vCPUs (AMD EPYC).", "r²SCAN+rVV10 search for saddles and their ends in our DFT code, with the learned potential PET-MAD choosing the steps (150 atoms): 13,059 s on 16 vCPUs (Intel Xeon).", "rev-vdW-DF2 single point of a molecule in our DFT code, with a search for lower electronic states (3 atoms): 19 s on 8 vCPUs (AMD EPYC).", "RPBE single point of a molecule in our DFT code, with a search for lower electronic states (3 atoms): 10 s on 8 vCPUs (AMD EPYC).", "HSE06-D3(BJ) single point of a molecule in our DFT code, with a search for lower electronic states (3 atoms): 12 s on 8 vCPUs (AMD EPYC).", "rev-vdW-DF2 single point in our DFT code, with a search for lower electronic states (147 atoms): 89 s on 16 vCPUs (Intel Xeon 6975P-C).", "RPBE single point in our DFT code, with a search for lower electronic states (147 atoms): 134 s on 16 vCPUs (Intel Xeon).", "HSE06-D3(BJ) single point in our DFT code, with a search for lower electronic states (147 atoms): 22 s on one H100.", "rev-vdW-DF2 single points on 4 structures in our DFT code, with a search for lower electronic states (150 atoms): 524 s on 16 vCPUs (Intel Xeon).", "RPBE single points on 4 structures in our DFT code, with a search for lower electronic states (150 atoms): 327 s on 16 vCPUs (AMD EPYC).", "HSE06-D3(BJ) single points on 4 structures in our DFT code, with a search for lower electronic states (150 atoms): 71 s on one H100.", "r²SCAN+rVV10 force constants by finite differences in our DFT code, 5 runs (147 to 150 atoms): 1,189 to 8,509 s each on 16 vCPUs (AMD EPYC, AMD EPYC 9755, Intel Xeon, Intel Xeon 6975P-C).", "r²SCAN+rVV10 force constants by finite differences in our DFT code (3 atoms): 103 s on 8 vCPUs (AMD EPYC).", "single points of a molecule or a capped cluster in HSE06-D3(BJ), ωB97M-V, r²SCAN+rVV10, in a triple-zeta basis, in our DFT code, 2 runs (23 to 26 atoms): 21 to 30 s each on 8 vCPUs (AMD EPYC)."]}